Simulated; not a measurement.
{"formula": "Ba2Nd2Cu2Ti2O11", "space_group": "P4/mmm", "property": "relaxed structure and formation energy", "method": {"name": "r²SCAN", "program": "our DFT code", "known_error": "On compounds of trivalent lanthanides with 4f in the core in our tests, it missed measured volumes by 1.5% and five formation enthalpies by 0.1 eV per atom on average. Its competing phases and elements may have used any of our builds. Put on one zero, their energies agreed within 0.13 meV per atom in nine of ten, but about one magnetic run in fifty ended in another state."}, "notes": ["The hull is built from a list of measured and predicted phases of these elements, in the same method. Most of those were relaxed by a learned potential and then loosely by DFT, which in a few left the potential's cell as it was.", "A label such as Nd1 counts that element's sites, in the structure's order.", "Our list of phases has no other structure of this formula, so none was compared.", "Nd is calculated as trivalent, with its 4f electrons held in the core, so their moment and levels are left out. Its PAW file is pslibrary's, regenerated with an added f projector that was set by agreement with VASP.", "Holding 4f in the core leaves false steps in formation energy from one lanthanide to the next. In our tests against measurement, and relative to La₂O₃, the sesquioxides in plain r²SCAN are bound too weakly by 0.4 eV for each Pr, 0.25 for Nd and 0.1 for Sm, and too strongly by up to 0.1 for Tb to Er and 0.2 for Tm. Gd's and Lu's, with 4f in the valence, are 0.15 and 0.2 too weak on that scale. The steps are smaller in alloys. The energy above the hull mostly cancels these steps. A frozen 4f shell overstates the lanthanides' contraction. In our r²SCAN tests against measured cells, insulators' volumes were typically 2% too large with Pr or Nd and 1 to 2% too small with Dy to Tm, against 0.5% too large with Y, La or Lu.", "Its gap is called direct or indirect in the zone of the magnetic cell, which is twice as large as the crystal's primitive cell and folds its bands.", "r²SCAN can choose the wrong magnetic order, or give one to a crystal that really has none."], "caution": "Some of these results are doubtful; see the notes after them.", "structure": {"cell": {"a": 3.907, "c": 15.822}, "sites": [["Ba", "2g", 0, 0, 0.2665], ["Nd", "1a", 0, 0, 0], ["Nd", "1b", 0, 0, 0.5], ["Cu", "2h", 0.5, 0.5, 0.3929], ["Ti", "2h", 0.5, 0.5, 0.1265], ["O", "1c", 0.5, 0.5, 0], ["O", "2h", 0.5, 0.5, 0.243], ["O", "4i", 0, 0.5, 0.1134], ["O", "4i", 0, 0.5, 0.4032]], "relaxed_in": "r²SCAN", "before_relaxation": {"source": "a measured one from the Crystallography Open Database", "space_group": "P4/mmm", "cell": {"a": 3.913, "c": 15.761}, "sites": [["Ba", "2g", 0, 0, 0.2643], ["Nd", "1a", 0, 0, 0], ["Nd", "1b", 0, 0, 0.5], ["Cu", "2h", 0.5, 0.5, 0.3916], ["Ti", "2h", 0.5, 0.5, 0.1299], ["O", "1c", 0.5, 0.5, 0], ["O", "2h", 0.5, 0.5, 0.2446], ["O", "4i", 0, 0.5, 0.1159], ["O", "4i", 0, 0.5, 0.4026]]}}, "values": {"formation_energy_eV_per_atom": -2.922, "energy_above_hull_meV_per_atom": 0, "band_gap_eV": 0.48, "gap_is_direct": false, "least_direct_gap_eV": 1.19, "density_g_per_cm3": 6.61, "volume_Å3_per_atom": 12.71, "magnetic_order_without_4f_moments": "antiferromagnetic", "kind_of_order_is_decided_in_this_method": true, "net_moment_without_4f_moments_μB_per_formula_unit": 0.0, "dimensions_of_bonding": 3, "is_polar": false, "nearest_neighbours_Å": {"Ti–O": 1.84, "Cu–O": 1.96, "Nd–O": 2.48, "Ba–O": 2.79}, "neighbours": {"Ba": "12 O (4 at 2.79, 4 at 2.91 and 4 at 3.11 Å) [BaO₁₂ cuboctahedron]", "Nd1": "12 O (8 at 2.65 and 4 at 2.76 Å) [NdO₁₂ cuboctahedron]", "Nd2": "8 O at 2.48 Å [NdO₈ cube]", "Cu": "5 O (4 at 1.96 and 1 at 2.37 Å) [CuO₅ square pyramid]", "Ti": "6 O (1 at 1.84, 4 at 1.96 and 1 at 2.00 Å) [TiO₆ octahedron, angles 84 to 96°]", "O1": "2 Ti at 2.00 Å (180° apart) and 4 Nd at 2.76 Å", "O2": "1 Ti at 1.84 Å, 1 Cu at 2.37 Å (Ti–O–Cu 180°) and 4 Ba at 2.79 Å", "O3": "2 Ti at 1.96 Å (168° apart), 2 Nd at 2.65 Å and 2 Ba at 3.11 Å", "O4": "2 Cu at 1.96 Å (171° apart), 2 Nd at 2.48 Å and 2 Ba at 2.91 Å"}, "shortest_distances_of_other_pairs_Å": {"Nd–Cu": 3.24, "Cu–Cu": 3.39, "Ba–Cu": 3.41, "Nd–Ti": 3.41, "Ba–Ti": 3.54, "Ba–Nd": 3.69, "Ba–Ba": 3.91, "Nd–Nd": 3.91, "Ti–Ti": 3.91}, "lowest_mixture_of_other_formulas": [{"formula": "BaTiO3", "space_group": "R3m", "share_of_atoms": 0.526, "formation_energy_eV_per_atom": -3.408, "structure_is_from": "the Materials Project"}, {"formula": "Nd2CuO4", "space_group": "I4/mmm", "share_of_atoms": 0.368, "formation_energy_eV_per_atom": -2.826, "structure_is_from": "the Materials Project"}, {"formula": "CuO", "space_group": "C2/c", "share_of_atoms": 0.105, "formation_energy_eV_per_atom": -0.771, "structure_is_from": "the Materials Project"}], "energy_above_that_mixture_meV_per_atom": -6}, "measured": ["Measured at an unlisted temperature: a = 3.913 Å and c = 15.761 Å (Gomez-Romero et al., Chemistry of Materials, 1994; COD 1006075). The relaxed volume is 0.1% larger. In the measured cell, the relaxed fractional coordinates put every atom within 0.06 Å of its measured place.", "Measured: volume 12.70 Å³/atom (diffraction)."], "notes_on_the_results": {"notes": ["A learned potential took the relaxation's first steps, and DFT finished it. Its relaxation looked for no distortion of lower symmetry, except any that an order of spins or orbitals brings. A separate calculation of its harmonic phonons, in the same method, gave an imaginary mode. That may mean that the crystal would distort at 0 K, but in a metal or a magnet it can also be only an error of that calculation. These values are for the structure as given.", "Through its 12 O, Ba shares faces with 4 Ba, 2 Nd, 4 Cu and 4 Ti, and corners with 4 Ba and 8 Nd. Through its 12 O, Nd1 shares faces with 2 Ba, 4 Nd and 8 Ti, and corners with 8 Ba and 4 Nd. Through its 8 O, Nd2 shares faces with 2 Ba, edges with 4 Nd and 8 Cu, and corners with 8 Ba. Through its 5 O, Cu shares faces with 4 Ba, edges with 4 Nd, and corners with 4 Cu (Cu–O–Cu 171°) and 1 Ti. Through its 6 O, Ti shares faces with 4 Ba and 4 Nd, and corners with 1 Cu and 5 Ti (Ti–O–Ti 168 to 180°).", "The formation energy is relative to bcc Ba, double hcp Nd, fcc Cu, ω-Ti (lower in r²SCAN than its usual form) and O₂ molecules.", "The relaxed crystal is itself among the listed phases, one from the Materials Project, and the Materials Project or the COD lists a sample in its space group.", "Without a U, the gap in r²SCAN of a compound with moments on an open d shell can be several times too narrow."]}, "run_times": {"relaxation_and_ground_state": ["The learned potential PET-OMat, first guess at the structure, which DFT may not use (19 atoms): 7 s on 4 vCPUs (AMD EPYC).", "Our DFT code, r²SCAN single point, 6 runs (19 atoms): from 18 s (144 k-points, light settings) to 66 s (144 k-points, spin-polarised, light settings) on 4 vCPUs (AMD EPYC), summing to 3.5 min.", "Our DFT code, r²SCAN single point, 9 runs (spin-polarised): from 19 s to 56 s (both of those: 38 atoms, 72 k-points, light settings) on 16 vCPUs (AMD EPYC), summing to 4.3 min.", "Our DFT code, r²SCAN relaxation, 2 runs (spin-polarised, 6 steps): 35 s (19 atoms, 196 k-points) and 50 s (38 atoms, 100 k-points) on 16 vCPUs (AMD EPYC).", "Our DFT code, r²SCAN single point (19 atoms, 32 k-points, spin-polarised): 11 s on 4 vCPUs (AMD EPYC).", "Our DFT code, r²SCAN relaxation (19 atoms, 196 k-points, spin-polarised, 7 steps): 29 s on 16 vCPUs (AMD EPYC).", "Our DFT code, r²SCAN single point with band energies, 6 runs (38 atoms, 100 k-points, spin-polarised): from 31 s (bands at 7 k-points) to 57 s (bands at 42 k-points) on 16 vCPUs (AMD EPYC), summing to 3.9 min.", "Together these used 3.0 vCPU-hours."]}}